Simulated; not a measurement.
{"formula": "K2RhCl2F4", "space_group": "I4/mmm", "property": "Bader charges", "method": {"name": "r²SCAN, with Bader's analysis of the density", "program": "our DFT code", "known_error": "In our tests on over 100 crystals, our DFT code's and VASP's mean charges of an element differed by 0.01 e in the median, and by about 0.3 e at most, in perchlorates, where our DFT code's match a calculation with all the electrons."}, "notes": ["A Bader charge is not an oxidation state: in a salt it's usually smaller, and in an alloy it also counts how the atoms share the space.", "Our own script averages the atoms' charges, and gives any maximum of the density on a bond between two like atoms of a non-metal or metalloid to those atoms.", "The remaining notes are on the crystal's structure and ground state.", "r²SCAN can choose the wrong magnetic order, or give one to a crystal that really has none."], "caution": "The crystal's structure or ground state is in some doubt; see the notes after the results.", "values": {"mean_charges_e": {"K": 0.9, "Rh": 1.74, "Cl": -0.51, "F": -0.63}, "mean_basin_volumes_Å3": {"K": 20.9, "Rh": 10.9, "Cl": 28.4, "F": 16.1}}, "structure": {"cell": {"a": 6.403, "c": 8.502}, "sites": [["K", "4d", 0, 0.5, 0.25], ["Rh", "2a", 0, 0, 0], ["Cl", "4e", 0, 0, 0.2736], ["F", "8h", 0.2108, 0.2108, 0]], "relaxed_in": "r²SCAN", "starting_structure": "a calculated one from the Alexandria database"}, "ground_state": {"method": "r²SCAN", "program": "our DFT code", "energy_above_hull_meV_per_atom": 28, "magnetic_order": "ferromagnetic", "kind_of_order_is_decided_in_this_method": false}, "notes_on_the_results": {"notes": ["The remaining notes are on the crystal's structure and ground state.", "The magnetic order is undecided, since the lowest states are too close to rank with confidence.", "The gap depends on the order: in r²SCAN and on the same k-points, another state, with opposed spins and no net moment, has a gap that is 0.08 eV wider.", "Without a U, the gap in r²SCAN of a compound with moments on an open d shell can be several times too narrow.", "The ground state leaves out spin–orbit coupling, which is strong on Rh, and can change or remove the moments, and with them the order and any gap."]}, "run_times": {"this_property": ["Our DFT code, r²SCAN single point with Bader charges (9 atoms, 192 k-points, spin-polarised): 31 s on 4 vCPUs (Intel Xeon)."]}}